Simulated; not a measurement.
{"formula": "Nb4FeC2", "space_group": "Cmcm", "property": "Bader charges", "method": {"name": "r²SCAN, with Bader's analysis of the density", "program": "our DFT code", "known_error": "In our tests on over 100 crystals, our DFT code's and VASP's mean charges of an element differed by 0.01 e in the median, and by about 0.3 e at most, in perchlorates, where our DFT code's match a calculation with all the electrons."}, "notes": ["Sites are numbered by element in the order of the structure's list, and are given only where an element's atoms differ by 0.05 e or more.", "A Bader charge is not an oxidation state: in a salt it's usually smaller, and in an alloy it also counts how the atoms share the space.", "Our own script averages the atoms' charges, and gives any maximum of the density on a bond between two like atoms of a non-metal or metalloid to those atoms.", "Electrons between the atoms, as in an electride, count as an atom's unless the density has a maximum there.", "The remaining notes are on the crystal's structure and ground state.", "r²SCAN puts the magnetic metals Cr, Fe and Co too low in energy beside many of their compounds, so one that has been made can seem unstable, most of all where that element is among its competing phases.", "r²SCAN can give a metal moments that are too large, or that the real one lacks, and can choose the wrong order."], "values": {"mean_charges_e": {"Nb": 1.23, "Fe": -1.14, "C": -1.89}, "charges_of_unlike_sites_e": {"Nb1": 1.45, "Nb2": 0.98, "Nb3": 1.25}, "mean_basin_volumes_Å3": {"Nb": 13.7, "Fe": 16.7, "C": 11.7}}, "structure": {"cell": {"a": 3.189, "b": 10.608, "c": 11.208}, "sites": [["Nb", "4a", 0, 0, 0], ["Nb", "4c", 0, 0.4282, 0.25], ["Nb", "8f", 0, 0.2681, 0.6094], ["Fe", "4c", 0, 0.1093, 0.25], ["C", "8f", 0, 0.3649, 0.0624]], "relaxed_in": "r²SCAN", "starting_structure": "a calculated one from the Alexandria database"}, "ground_state": {"method": "r²SCAN", "program": "our DFT code", "energy_above_hull_meV_per_atom": 74, "magnetic_order": "ferromagnetic"}, "run_times": {"this_property": ["Our DFT code, r²SCAN single point with Bader charges (14 atoms, 576 k-points, spin-polarised): 70 s on 16 vCPUs (Intel Xeon)."]}}